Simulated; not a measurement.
{"formula": "PbLa2I2", "space_group": "P-3m1", "property": "relaxed structure and formation energy", "method": {"name": "r²SCAN+rVV10", "program": "dft", "known_error": "On layered crystals in our tests, it missed measured formation enthalpies by 0.08 eV per atom and volumes by 1.9% on average. Its competing phases and elements may have used any of our builds. Put on one zero, their energies agreed within 0.13 meV per atom in nine of ten, but about one magnetic run in fifty ended in another state."}, "notes": ["A learned potential took the relaxation's first steps, and DFT finished it. No distortion of lower symmetry was looked for, except any that an order of spins or orbitals brings, so the crystal may be unstable against one.", "The values with spin–orbit coupling rest on a further run, with no atom moved. All the others leave it out.", "The hull is built from a list of measured and predicted phases of these elements, in the same method. Most of those were relaxed by a learned potential and then loosely by DFT, which in a few left the potential's cell as it was.", "Without spin–orbit coupling, which lowers free atoms of Tl, Pb, Bi and Po, the cohesive energy is too high.", "Its two gaps alone don't show whether spin–orbit coupling has inverted the bands.", "Without spin–orbit coupling, the gap in r²SCAN+rVV10 of a compound of Pb, Bi or Po can be far wider than the real one, as it is in PbTe and Bi₂Te₃.", "With spin–orbit coupling a gap in r²SCAN+rVV10 is usually too narrow, unless the bands are inverted, so it needn't be nearer the real one than the gap without."], "caution": "Some of these results are doubtful; see the notes after them.", "structure": {"cell": {"a": 4.645, "c": 10.861}, "sites": [["Pb", "1a", 0, 0, 0], ["La", "2d", "1/3", "2/3", 0.1666], ["I", "2d", "1/3", "2/3", 0.6537]], "relaxed_in": "r²SCAN+rVV10", "before_relaxation": {"source": "a calculated one from the Open Quantum Materials Database", "space_group": "P-3m1", "cell": {"a": 4.672, "c": 11.362}, "sites": [["Pb", "1a", 0, 0, 0], ["La", "2d", "1/3", "2/3", 0.1601], ["I", "2d", "1/3", "2/3", 0.6696]]}}, "values": {"formation_energy_eV_per_atom": -1.375, "energy_above_hull_meV_per_atom": 0, "cohesive_energy_eV_per_atom": 4.27, "band_gap_eV": 0.39, "gap_is_direct": false, "least_direct_gap_eV": 0.57, "density_g_per_cm3": 6.05, "volume_Å3_per_atom": 40.59, "magnetic_order": "none", "formation_energy_with_spin_orbit_eV_per_atom": -1.385, "band_gap_with_spin_orbit_eV": 0.1, "least_direct_gap_with_spin_orbit_eV": 0.42, "dimensions_of_bonding": 2, "is_polar": false, "nearest_neighbours_Å": {"Pb–La": 3.24, "La–I": 3.32}, "neighbours": {"Pb": "6 La at 3.24 Å [octahedron]", "La": "3 Pb at 3.24 Å and 3 I at 3.32 Å", "I": "3 La at 3.32 Å"}, "lowest_mixture_of_other_formulas": [{"formula": "Pb3La6I5", "space_group": "C2/m", "share_of_atoms": 0.778, "formation_energy_eV_per_atom": -1.311, "structure_is_by_analogy": true}, {"formula": "LaI3", "space_group": "Cmcm", "share_of_atoms": 0.133, "formation_energy_eV_per_atom": -1.773, "structure_is_from": "the Materials Project"}, {"formula": "La3Pb3I2", "space_group": "C2/m", "share_of_atoms": 0.089, "formation_energy_eV_per_atom": -1.105, "structure_is_by_analogy": true}], "energy_above_that_mixture_meV_per_atom": -21}, "notes_on_the_results": {"notes": ["With a gap as narrow as this crystal's, r²SCAN+rVV10 can put the wrong valley lowest, as it does in Ge.", "Through its 3 I, La shares corners with 6 La (La–I–La 89°). That count leaves out Pb.", "The strongest bonds, judged by their lengths, form layers, and the shortest contact between those is I–I at 4.28 Å.", "The formation energy is relative to fcc Pb, double hcp La and solid I₂.", "Another structure of this formula, one built by analogy with a form of La₂GeI₂, in space group R-3m, lies 1 meV per atom below the crystal, which counts as a tie, and has nearly the same volume.", "No moments survive from a start with parallel spins.", "The band gap is indirect, from Γ to M. The least direct gap lies at M."]}, "run_times": {"relaxation_and_ground_state": ["The learned potential PET-MAD, first guess at the structure, which DFT may not use (5 atoms): 11 s on 4 vCPUs (Intel Xeon).", "r²SCAN+rVV10 single point, 5 runs (5 atoms): from 5 s (81 k-points, spin-polarised, light settings) to 9 s (81 k-points) on 4 vCPUs, summing to 38 s.", "r²SCAN+rVV10 relaxation (5 atoms, 144 k-points, 6 steps): 10 s on 4 vCPUs (AMD EPYC).", "r²SCAN+rVV10 relaxation (5 atoms, 243 k-points, 4 steps): 6 s on 16 vCPUs (AMD EPYC).", "r²SCAN+rVV10 single point with band energies, 2 runs (5 atoms, 144 k-points): 11 s (bands at 8 k-points) and 18 s (bands at 70 k-points) on 4 vCPUs (Intel Xeon).", "r²SCAN+rVV10+SOC single point with band energies (5 atoms, 81 k-points, bands at 9 k-points): 20 s on 4 vCPUs (Intel Xeon).", "r²SCAN+rVV10+SOC single point with band energies (5 atoms, 81 k-points, with a search for the band edges over many further k-points): 5 s on 16 vCPUs (AMD EPYC).", "Together these used 10 vCPU-minutes."]}}